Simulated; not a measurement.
{"material": "amorphous SiO₂/largely crystalline HfO₂ with an oxide layer of 50% In and 50% Mo", "family": "dipole layers between amorphous silica and largely crystalline hafnia", "design": {"dopant": "Mo", "codopant": "In", "share": 50}, "added_cations_1e14_per_cm2": {"In": 3.63, "Mo": 3.63}, "method": "Learned potentials made this structure. NEP89 quenched the two films, and PET-MAD relaxed them, and then, with every mass set to 25 u, melted the middle of the stack at 5000 K, held it at 3200 K for 4.5 ps, cooled it to 1400 K in 9 ps and then to 100 K, and relaxed it. r²SCAN at 500 eV (PAW, Γ point, dipole correction) then relaxed it for up to 12 steps, towards 0.12 eV/Å. Atoms tagged 0 stayed where the potentials put them, and those tagged 2 moved as one body. The undoped stacks' and crystalline oxides' values were calculated beforehand in the DFT code, with the same PAW files. A threshold shift is the vacuum step of a blank, which is the same stack with a layer of HfO₂, less this stack's.", "check_against_measurements": "This method missed its check: for six elements, differences between mean shifts were 0.32 V off, where 0.25 was allowed and predicting no change gives 0.44. That supports a large change's direction, and not its size. The other quantities are unchecked. No measured shift was compared for In. No measured shift was compared for Mo.", "limits": "There is no silicon channel, gate metal or fixed charge, and the layer was put at the interface by hand. The potentials have no explicit long-range electrostatics. PET-MAD's energies favour large dipoles more than r²SCAN's do, so it probably exaggerates differences between layers. The slab's free faces can set its gap. The melt's height is fixed by an assumed volume for each oxide, which the added thickness mostly repeats.", "note": "This is one small glass. Its step scatters from glass to glass by 0.6 to 1.2 V, depending on the layer, so only the mean of many is a prediction. A state's shares are as the DFT code divides it among the atoms, and another division would give other shares.", "zero_of_the_shifts": "The blank only adds HfO₂ to HfO₂, which should shift nothing, yet its vacuum step lies 0.26 ± 0.05 V from that of the stack with no layer, for an unknown cause. So the zero of these shifts is unsure by about that much, and those from the blank were mostly more negative than the measured ones. This layer's mean shift is negative from the blank and positive from the stack with no layer, so the calculation doesn't show which way it moves a threshold.", "threshold_shift_of_all_cells_V": {"mean": -0.236, "standard_error": 0.079, "cells": 126, "mean_from_the_stack_with_no_layer": 0.022}, "r2SCAN": {"vacuum_step_hafnia_less_silica_eV": -2.24, "slab_gap_eV": 1.955, "highest_filled_state_shares": {"O": 0.96, "Si": 0.03, "Hf": 0.0, "Mo": 0.0, "In": 0.01}, "lowest_empty_state_shares": {"O": 0.36, "Si": 0.0, "Hf": 0.01, "Mo": 0.6, "In": 0.03}, "threshold_shift_V": 0.716, "largest_force_left_eV_per_angstrom": 0.063, "dopants": {"In": {"effective_coordination_number": 4.73, "oxygen_bond_angstrom": 2.117, "share_of_its_oxygens_on_Si": 0.36, "share_of_its_oxygens_on_Hf": 0.14}, "Mo": {"effective_coordination_number": 3.91, "oxygen_bond_angstrom": 1.792, "share_of_its_oxygens_on_Si": 0.18, "share_of_its_oxygens_on_Hf": 0.35}}, "Si_O_Si_bridges": 44, "oxygens_on_one_Si": 8, "O_O_bonds": 0}, "structure_from_the_learned_potentials": {"cell_angstrom": [10.5, 10.5, 30.0], "elements": "O Si Si O O O Si O O O O Si O Si Si O Si Si O O O Si Si O O O O O O O O O Si O O O Si Si O O O Si O O O O Si O Si O Si O O O O Si O O Si Si O O Si Si O O Si O Si O O O Hf O O Hf O O Hf O O O Hf Hf Hf O O Hf O O Hf O O Hf O O O Hf O O O O O O Hf Hf O O O O O O O O O O O Hf Hf O O O O O O Hf Hf O O Hf O O Hf Hf Hf O O O O Hf O Hf Hf Hf O O O O O O O O Mo O O O In Mo Mo Mo In O O O O In In O O O", "tags": "11011110011110101111101110110111100101000000001100000110011111001001000012212211222112212211122211111112211121121222122111212212221122222111122111111111111111111111111111", "positions_angstrom": [[1.454, 2.468, 9.603], [1.766, 7.967, 9.354], [0.545, 3.571, 8.852], [0.828, 2.235, 12.18], [10.154, 4.306, 10.044], [9.422, 3.477, 13.543], [5.904, 2.377, 11.689], [4.433, 6.752, 5.265], [5.133, 9.379, 5.761], [8.672, 9.462, 10.582], [4.863, 5.488, 9.508], [8.685, 4.98, 10.388], [7.254, 8.368, 12.558], [8.955, 9.348, 6.901], [4.86, 10.271, 11.955], [5.259, 4.156, 5.321], [0.59, 7.461, 11.999], [8.636, 9.164, 12.194], [1.768, 8.525, 12.486], [5.401, 2.022, 10.164], [8.371, 5.152, 11.963], [8.358, 6.497, 8.155], [2.253, 9.637, 11.417], [5.057, 3.697, 12.092], [5.669, 1.017, 12.561], [4.256, 7.725, 7.702], [8.771, 6.453, 9.707], [0.829, 5.958, 12.4], [6.817, 6.023, 8.079], [7.46, 2.706, 11.992], [9.726, 8.047, 12.595], [3.301, 0.222, 11.97], [5.869, 0.634, 9.417], [9.848, 2.943, 7.877], [9.446, 10.3, 8.115], [1.038, 0.015, 10.834], [4.066, 5.213, 5.699], [0.665, 1.572, 10.727], [5.896, 3.523, 7.731], [5.955, 1.586, 5.806], [10.474, 4.151, 5.588], [6.244, 3.152, 6.185], [1.408, 8.662, 7.938], [2.59, 8.597, 5.698], [10.284, 9.016, 5.976], [8.441, 7.936, 7.475], [7.985, 3.912, 12.961], [9.64, 1.462, 10.237], [6.064, 0.06, 6.419], [7.864, 3.404, 5.999], [1.165, 8.214, 6.405], [2.559, 4.74, 5.251], [1.379, 4.453, 7.754], [7.432, 0.847, 9.264], [8.814, 0.036, 12.978], [1.242, 4.994, 6.203], [0.971, 6.608, 6.234], [2.455, 6.513, 9.192], [5.922, 7.867, 13.27], [8.857, 0.214, 9.574], [5.425, 9.964, 10.457], [7.354, 4.23, 9.768], [9.262, 3.897, 6.663], [3.867, 6.323, 8.492], [2.862, 8.895, 10.11], [5.434, 0.229, 7.919], [4.122, 8.143, 6.104], [0.549, 7.7, 10.366], [6.134, 4.733, 8.792], [9.126, 5.378, 7.305], [7.634, 10.082, 6.262], [3.843, 5.244, 7.298], [3.659, 2.162, 19.108], [5.577, 7.671, 22.932], [5.576, 10.394, 22.739], [0.367, 2.215, 19.5], [9.076, 7.67, 22.931], [7.328, 5.184, 24.693], [0.359, 7.594, 19.389], [0.212, 1.855, 17.333], [9.079, 10.394, 22.739], [0.326, 2.744, 24.743], [9.076, 3.892, 24.32], [9.105, 4.941, 20.552], [7.419, 2.139, 19.384], [3.826, 5.185, 24.694], [9.075, 2.42, 22.931], [3.852, 7.548, 19.332], [3.826, 7.993, 24.746], [7.326, 2.743, 24.749], [9.07, 10.051, 20.668], [3.917, 8.968, 20.892], [9.128, 6.232, 19.074], [9.078, 9.141, 24.322], [0.327, 7.993, 24.745], [0.327, 10.435, 24.696], [7.277, 9.016, 20.866], [2.085, 4.887, 20.526], [7.241, 3.798, 20.466], [0.504, 9.043, 17.447], [7.392, 6.278, 21.08], [7.327, 1.034, 21.107], [2.157, 8.648, 19.207], [0.326, 5.185, 24.694], [2.077, 3.891, 24.32], [7.377, 7.574, 19.365], [5.62, 6.244, 19.129], [5.391, 6.366, 12.898], [7.326, 10.434, 24.696], [5.585, 8.829, 19.019], [0.352, 8.978, 20.898], [9.078, 5.144, 22.736], [3.757, 1.019, 20.983], [2.077, 10.394, 22.739], [5.577, 5.145, 22.738], [5.577, 2.42, 22.933], [4.12, 2.66, 17.212], [5.577, 3.891, 24.32], [7.326, 6.556, 23.22], [0.277, 3.766, 20.855], [9.598, 4.482, 16.184], [0.339, 6.283, 21.036], [2.077, 2.419, 22.931], [4.122, 7.744, 17.218], [3.827, 2.744, 24.746], [3.826, 1.304, 23.222], [5.592, 5.045, 20.669], [7.327, 7.993, 24.748], [2.076, 5.145, 22.737], [2.077, 9.141, 24.321], [0.363, 0.993, 21.098], [3.803, 6.23, 21.057], [0.326, 6.555, 23.219], [5.578, 9.141, 24.322], [0.325, 1.305, 23.221], [2.076, 7.671, 22.929], [3.826, 10.435, 24.697], [1.139, 2.717, 14.765], [7.282, 3.008, 17.41], [2.139, 10.062, 20.655], [2.053, 6.206, 19.069], [7.326, 1.305, 23.222], [3.826, 6.556, 23.22], [5.559, 10.183, 20.596], [4.901, 5.136, 15.373], [2.578, 0.254, 16.26], [4.799, 8.932, 12.837], [6.877, 4.199, 14.11], [4.621, 2.758, 14.444], [9.248, 3.41, 18.859], [1.982, 3.378, 19.096], [9.041, 0.934, 19.176], [9.181, 3.006, 16.846], [8.704, 1.937, 15.554], [7.197, 7.767, 17.307], [4.108, 3.749, 20.296], [10.0, 1.453, 13.753], [4.743, 4.766, 13.636], [0.897, 0.075, 16.764], [5.676, 8.432, 16.631], [5.852, 3.289, 15.992], [1.982, 0.829, 18.987], [0.069, 10.496, 15.248], [5.956, 7.877, 14.894], [3.007, 4.755, 13.5], [0.932, 4.143, 13.193], [2.959, 2.258, 15.48], [5.61, 1.263, 19.16], [5.652, 10.127, 16.528], [9.092, 8.684, 19.171]]}, "structure_after_r2SCAN": {"cell_angstrom": [10.5, 10.5, 30.0], "elements": "O Si Si O O O Si O O O O Si O Si Si O Si Si O O O Si Si O O O O O O O O O Si O O O Si Si O O O Si O O O O Si O Si O Si O O O O Si O O Si Si O O Si Si O O Si O Si O O O Hf O O Hf O O Hf O O O Hf Hf Hf O O Hf O O Hf O O Hf O O O Hf O O O O O O Hf Hf O O O O O O O O O O O Hf Hf O O O O O O Hf Hf O O Hf O O Hf Hf Hf O O O O Hf O Hf Hf Hf O O O O O O O O Mo O O O In Mo Mo Mo In O O O O In In O O O", "tags": "11011110011110101111101110110111100101000000001100000110011111001001000012212211222112212211122211111112211121121222122111212212221122222111122111111111111111111111111111", "positions_angstrom": [[1.495, 2.496, 9.595], [1.804, 8.0, 9.355], [0.545, 3.571, 8.852], [0.971, 2.308, 12.186], [10.165, 4.307, 10.044], [9.646, 3.533, 13.595], [6.077, 2.388, 11.743], [4.433, 6.752, 5.265], [5.133, 9.379, 5.761], [8.78, 9.536, 10.677], [4.861, 5.481, 9.507], [8.705, 4.988, 10.389], [7.433, 8.504, 12.719], [8.955, 9.348, 6.901], [4.993, 10.28, 12.003], [5.259, 4.156, 5.321], [0.726, 7.497, 12.029], [8.824, 9.244, 12.288], [1.914, 8.555, 12.488], [5.513, 2.04, 10.23], [8.474, 5.152, 11.981], [8.358, 6.497, 8.155], [2.365, 9.677, 11.417], [5.285, 3.739, 12.209], [5.815, 1.024, 12.603], [4.256, 7.725, 7.702], [8.785, 6.461, 9.706], [1.009, 5.999, 12.443], [6.817, 6.023, 8.079], [7.64, 2.694, 12.067], [9.875, 8.077, 12.659], [3.436, 0.222, 11.996], [5.915, 0.645, 9.421], [9.848, 2.943, 7.877], [9.446, 10.3, 8.115], [1.136, 0.073, 10.908], [4.066, 5.213, 5.699], [0.74, 1.616, 10.749], [5.896, 3.523, 7.731], [5.955, 1.586, 5.806], [10.474, 4.151, 5.588], [6.244, 3.152, 6.185], [1.408, 8.662, 7.938], [2.59, 8.597, 5.698], [10.284, 9.016, 5.976], [8.441, 7.936, 7.475], [8.195, 3.916, 13.008], [9.719, 1.476, 10.246], [6.064, 0.06, 6.419], [7.864, 3.404, 5.999], [1.165, 8.214, 6.405], [2.559, 4.74, 5.251], [1.379, 4.453, 7.754], [7.48, 0.84, 9.272], [9.082, 0.095, 13.095], [1.242, 4.994, 6.203], [0.971, 6.608, 6.234], [2.468, 6.533, 9.207], [6.117, 7.966, 13.42], [8.916, 0.233, 9.592], [5.512, 9.978, 10.488], [7.348, 4.253, 9.803], [9.262, 3.897, 6.663], [3.867, 6.323, 8.492], [2.909, 8.952, 10.075], [5.434, 0.229, 7.919], [4.122, 8.143, 6.104], [0.614, 7.743, 10.405], [6.134, 4.733, 8.792], [9.126, 5.378, 7.305], [7.634, 10.082, 6.262], [3.843, 5.244, 7.298], [4.075, 2.283, 19.266], [6.01, 7.77, 23.119], [6.009, 10.493, 22.925], [0.786, 2.341, 19.666], [9.51, 7.77, 23.117], [7.762, 5.284, 24.88], [0.783, 7.732, 19.579], [0.603, 1.952, 17.478], [9.512, 10.493, 22.926], [0.759, 2.843, 24.93], [9.51, 3.991, 24.507], [9.524, 5.065, 20.726], [7.826, 2.268, 19.552], [4.259, 5.284, 24.88], [9.508, 2.519, 23.117], [4.276, 7.682, 19.51], [4.259, 8.092, 24.932], [7.76, 2.842, 24.935], [9.488, 10.181, 20.847], [4.348, 9.093, 21.067], [9.553, 6.36, 19.256], [9.511, 9.24, 24.509], [0.761, 8.092, 24.932], [0.761, 10.534, 24.882], [7.702, 9.137, 21.044], [2.514, 5.012, 20.702], [7.665, 3.924, 20.631], [0.919, 9.18, 17.615], [7.821, 6.402, 21.259], [7.755, 1.159, 21.284], [2.574, 8.784, 19.393], [0.759, 5.284, 24.88], [2.511, 3.99, 24.506], [7.8, 7.707, 19.528], [6.045, 6.382, 19.321], [5.651, 6.433, 13.079], [7.76, 10.533, 24.882], [6.02, 8.971, 19.192], [0.771, 9.102, 21.083], [9.512, 5.244, 22.922], [4.185, 1.142, 21.172], [2.511, 10.493, 22.925], [6.011, 5.244, 22.924], [6.011, 2.519, 23.12], [4.466, 2.76, 17.347], [6.011, 3.99, 24.507], [7.76, 6.655, 23.406], [0.687, 3.884, 21.022], [9.983, 4.56, 16.31], [0.771, 6.4, 21.216], [2.511, 2.518, 23.117], [4.517, 7.916, 17.42], [4.26, 2.843, 24.933], [4.26, 1.404, 23.408], [6.018, 5.173, 20.854], [7.761, 8.092, 24.934], [2.509, 5.244, 22.924], [2.51, 9.24, 24.508], [0.787, 1.12, 21.274], [4.235, 6.347, 21.247], [0.759, 6.654, 23.406], [6.011, 9.24, 24.509], [0.759, 1.404, 23.407], [2.51, 7.77, 23.116], [4.26, 10.534, 24.883], [1.446, 2.775, 14.795], [7.64, 3.122, 17.561], [2.563, 10.196, 20.835], [2.492, 6.333, 19.259], [7.759, 1.404, 23.408], [4.26, 6.655, 23.406], [5.986, 10.312, 20.772], [5.188, 5.157, 15.501], [2.92, 0.405, 16.379], [4.956, 8.961, 12.924], [7.134, 4.208, 14.203], [4.925, 2.796, 14.571], [9.657, 3.547, 19.003], [2.406, 3.511, 19.285], [9.455, 1.074, 19.359], [9.54, 3.108, 17.002], [9.088, 2.019, 15.725], [7.59, 7.887, 17.458], [4.559, 3.876, 20.437], [10.273, 1.52, 13.847], [5.002, 4.809, 13.754], [1.238, 0.193, 16.858], [6.07, 8.587, 16.808], [6.198, 3.346, 16.097], [2.411, 0.969, 19.182], [0.399, 10.564, 15.356], [6.185, 8.039, 15.05], [3.26, 4.822, 13.617], [1.177, 4.187, 13.219], [3.248, 2.411, 15.618], [6.025, 1.39, 19.339], [6.093, 10.282, 16.716], [9.514, 8.822, 19.348]]}, "run_times": ["melt and quench of 2 cells with the learned potential PET-MAD, 64 runs (170 atoms): 1,964 to 9,350 s each on 4 vCPUs (AMD EPYC, Intel Xeon).", "r²SCAN relaxation, 128 runs (170 atoms): 116 to 1,309 s each on 16 vCPUs (AMD EPYC, Intel Xeon).", "HSE06 single point, 4 runs (170 atoms): 805 to 995 s each on 16 vCPUs (Intel Xeon)."]}